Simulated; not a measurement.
{"formula": "Mg5Ga4Al", "space_group": "P4/mmm", "property": "orbital make-up of the electronic states", "method": {"name": "r²SCAN, with Löwdin's projections of the states", "program": "our DFT code", "known_error": "In our tests on 61 crystals, our DFT code and VASP agreed within 0.05 eV on a centre and 1 point on a share nine times in ten, but another choice of orbitals often changes a share by 10 to 60% of itself, and typically moves a centre by 0.1 eV, or by 0.3 for an early metal's d and 0.7 for a metal's p."}, "notes": ["Our DFT code projects the states on free atoms' orbitals, made orthogonal by Löwdin's method, and our own script averages over energy, so counts and shares are approximate.", "A shell's centre is the mean energy of the middle 80% of its filled states, over all its element's atoms, and its marks are the means around their 10% and 90% points. Its count includes its share of the bonds, so a formally empty shell has one too.", "Energies are from the Fermi level, and states are counted down to −17 eV. A shell may have gaps between its marks, so its centre is a mean and needn't be a level. Weight in a distant band can pull a mark far out, and the centre too.", "Densities of states are of both spins, and are converged to about 5%, except beside narrow peaks and in dips. Those at the Fermi level are averaged over about 0.1 eV, so beside a steep edge they take in its tail.", "The rest of the states lies in shells that aren't named, such as most elements' outer s, or in no orbital, as between the atoms. Most metals' empty p shells aren't projected on, so their neighbours' counts and shares take in part of that weight."], "caution": "The crystal's structure or ground state is in some doubt; see the notes after the results.", "values": {"filled_shells": {"Ga 4s": {"electrons_per_atom": 1.5, "centre_eV": -6.07, "lower_mark_eV": -9.2, "upper_mark_eV": -1.7}, "Ga 4p": {"electrons_per_atom": 2.8, "centre_eV": -3.15, "lower_mark_eV": -7.3, "upper_mark_eV": -0.7}, "Al 3p": {"electrons_per_atom": 2.8, "centre_eV": -3.09, "lower_mark_eV": -6.6, "upper_mark_eV": -0.7}}, "states_at_the_fermi_level_per_eV_per_atom": 0.34, "mean_states_per_eV_per_atom_in_ranges_from_the_fermi_level": {"−1.5 to 0 eV": 0.34, "−0.3 to 0 eV": 0.31, "0 to 0.3 eV": 0.32, "0 to 1.5 eV": 0.35}, "shares_at_the_fermi_level_percent": {"Ga 4p": 51, "Al 3p": 12, "Ga 4s": 10, "the rest": 27}, "states_at_the_fermi_level_per_eV_per_atom_of_its_element": {"Ga 4s": 0.082, "Ga 4p": 0.43, "Al 3p": 0.41}}, "structure": {"cell": {"a": 2.993, "c": 20.624}, "sites": [["Mg", "1a", 0, 0, 0], ["Mg", "2g", 0, 0, 0.1978], ["Mg", "2g", 0, 0, 0.3964], ["Ga", "2h", 0.5, 0.5, 0.0989], ["Ga", "2h", 0.5, 0.5, 0.297], ["Al", "1d", 0.5, 0.5, 0.5]], "relaxed_in": "r²SCAN", "starting_structure": "a calculated one from the Alexandria database"}, "ground_state": {"method": "r²SCAN", "program": "our DFT code", "energy_above_hull_meV_per_atom": 51, "magnetic_order": "none"}, "notes_on_the_results": {"notes": ["Within 1.5 eV of the Fermi level the density of states, per eV and atom and averaged over about 0.1 eV, is highest (0.37) at +1.25 eV. Within 1.5 eV of the Fermi level it is lowest (0.31) at −0.25 eV.", "The remaining notes are on the crystal's structure and ground state.", "The crystal's relaxation moved far from the starting structure."]}, "run_times": {"this_property": ["Our DFT code, r²SCAN single point with density of states (10 atoms, 432 k-points, 1,936-point k-mesh for the density of states): 18 s on 16 vCPUs (AMD EPYC)."]}}